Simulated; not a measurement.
{"material": "amorphous Hf₄₈Si₃₅Al₁₇ oxide", "nominal_atomic_percent": {"Al": 5.83, "Hf": 16.47, "O": 65.69, "Si": 12.01}, "how_its_cells_were_made": "The learned potential PET-MAD-S 1.6 cooled 6 melts of about 100 atoms (starting temperature 4000 to 4400 K) at 88 to 98 K/ps, with its pressure corrected to DFT's, to 45% of their starting temperature, and then to 300 K in a few ps. VASP, in r²SCAN+rVV10 without spin, then relaxed each glass's atoms and volume at 0 K. Springs kept the hot anions from pairing. So fast a quench leaves more disorder than a real glass has, and the composition may really crystallise or unmix.", "cell": "Number 2 of 6. One cell's values scatter about the glass's.", "atoms_in_the_cell": {"Al": 6, "Hf": 17, "O": 67, "Si": 12}, "structure": {"method": "A learned potential's quench, last relaxed in r²SCAN+rVV10 by our DFT code.", "cubic_cell_side_angstrom": 11.063, "positions_angstrom": {"Al": [[3.76, 3.29, 9.54], [5.17, 1.15, 1.28], [8.21, 7.65, 7.55], [3.61, 1.92, 7.29], [5.4, 6.85, 2.8], [5.13, 5.32, 10.9]], "Hf": [[8.96, 10.94, 8.87], [6.68, 2.16, 9.45], [2.32, 7.38, 9.77], [5.51, 8.21, 9.91], [3.18, 9.45, 6.5], [0.72, 0.84, 1.53], [0.64, 3.82, 7.56], [10.13, 8.52, 0.07], [10.65, 8.85, 5.63], [7.93, 4.28, 6.57], [8.93, 6.97, 3.37], [9.51, 10.23, 2.94], [10.7, 2.15, 4.42], [2.46, 6.31, 6.44], [3.49, 10.86, 9.45], [6.57, 9.93, 7.14], [3.97, 9.7, 1.5]], "O": [[1.36, 1.16, 3.63], [8.81, 5.58, 5.09], [8.43, 9.96, 10.69], [9.61, 8.34, 1.97], [1.64, 2.36, 0.66], [6.6, 6.32, 10.51], [7.83, 5.94, 8.14], [4.62, 2.52, 6.07], [6.08, 4.78, 6.08], [5.11, 9.32, 5.74], [5.16, 2.83, 1.46], [10.81, 3.37, 9.3], [4.91, 6.88, 4.48], [9.5, 5.6, 2.02], [1.51, 0.18, 9.43], [5.09, 5.36, 1.67], [4.18, 6.62, 10.13], [9.89, 7.29, 6.91], [4.18, 7.4, 6.91], [3.12, 4.3, 10.84], [3.52, 9.05, 10.57], [3.44, 4.79, 5.72], [6.61, 0.88, 0.25], [10.71, 7.01, 4.64], [9.96, 3.24, 0.79], [2.94, 10.31, 4.75], [8.75, 1.79, 9.97], [0.85, 7.67, 10.94], [7.09, 7.06, 2.85], [7.27, 2.91, 7.83], [5.41, 3.87, 9.89], [4.51, 1.71, 8.97], [7.01, 8.38, 8.71], [2.15, 10.42, 2.16], [9.61, 0.36, 4.9], [9.13, 7.01, 10.18], [6.92, 7.77, 6.26], [8.71, 2.65, 5.4], [0.86, 4.88, 1.13], [10.75, 10.34, 0.96], [3.17, 0.24, 7.34], [10.17, 1.14, 2.6], [1.91, 6.01, 8.34], [9.01, 8.9, 4.43], [0.42, 9.78, 3.96], [6.96, 0.24, 8.69], [4.82, 9.61, 8.43], [2.1, 8.97, 8.47], [0.75, 5.32, 6.02], [0.59, 2.5, 6.16], [10.85, 3.71, 3.25], [1.74, 8.11, 5.91], [3.91, 0.49, 0.19], [0.51, 10.22, 6.94], [8.63, 9.51, 7.34], [2.96, 3.95, 2.37], [7.77, 10.52, 2.12], [10.57, 9.63, 9.29], [7.15, 0.38, 5.98], [9.89, 4.7, 7.11], [6.0, 9.4, 0.37], [2.64, 3.18, 8.15], [5.02, 11.0, 2.47], [8.35, 4.33, 10.13], [4.29, 7.91, 2.04], [5.14, 3.9, 3.88], [9.36, 1.09, 7.4]], "Si": [[8.59, 1.08, 5.98], [7.25, 10.46, 0.62], [1.78, 10.65, 3.76], [2.1, 3.87, 0.99], [5.38, 7.66, 5.77], [9.55, 3.2, 10.28], [10.25, 5.95, 5.91], [10.51, 4.4, 1.83], [0.85, 10.09, 8.5], [4.81, 4.0, 5.47], [4.57, 3.96, 2.4], [8.03, 5.91, 9.77]]}}, "density": {"method": "The volume that VASP's r²SCAN+rVV10 gave after the learned potential's quench.", "known_error": "It was 4% from the measured density (root mean square) in 45 oxide glasses and dense films.", "g_per_cm3": 5.65}, "thermal_conductivity": {"method": "Calculated by the harmonic theory of Allen and Feldman, in r²SCAN+rVV10 without spin, by our plane-wave PAW DFT code. That relaxed the cell's atoms again at its volume, to 0.003 eV/Å, and found its force constants by perturbation theory, at 500 eV and Γ. They were interpolated to 4×4×4 wavevectors, with the long-ranged forces of the Born charges. A mode's diffusivity sums its couplings to the others by the heat flux, and we gave that sum's delta function a Gaussian's standard deviation of 1.3 meV, which is four spacings of the lower half of the modes. The modes have Bose–Einstein statistics, and the structure is frozen at every temperature. Anharmonicity, the long free paths of sound waves, any electrons' heat and a film's interfaces are left out.", "known_error": "It usually reads low, and it failed its check on films. For about 55 bulk oxide glasses at room temperature, it gave a median 0.8 of the measured value, and 0.65 to 1.1 for eight in ten. About a quarter of those were measured as diffusivities, which we multiplied by our own heat capacities. For 19 oxide and nitride films the median was 0.8 too, but that range was 0.5 to 1.6, and it predicted the changes between one laboratory's films no better than assuming none. In–Zn and In–Ga–Zn oxides read 0.45 to 0.75, and no oxide of Hf or Zr could be checked. Other temperatures are nearly unchecked, and the cold values can be much lower still, as Si₃N₄'s was at 100 K.", "at_300_k_w_per_m_k": 0.613, "along_x_y_and_z_at_300_k_w_per_m_k": [0.628, 0.599, 0.612], "by_temperature_w_per_m_k": {"100 K": 0.309, "150 K": 0.421, "200 K": 0.504, "250 K": 0.566, "300 K": 0.613, "400 K": 0.676, "500 K": 0.714, "600 K": 0.738}}, "dielectric_response": {"method": "Perturbation theory in r²SCAN+rVV10 by our DFT code, on a shifted 2×2×2 mesh, with the ions' part from the harmonic modes at Γ. One soft mode can dominate that part in a cell.", "known_error": "These weren't themselves checked against measurements. In 356 oxide cells both constants were a median 2% above those of a method in VASP, whose static constant erred by about 25% against measured oxides. That one was 1.6 to 1.8 times too high for five of nine films with much La or Zr, and only 0.4 to 0.6 of the four highest measured constants, those of Nb₂O₅, SrTa₂O₆, LaLuO₃ and a bismuth borate.", "electronic_dielectric_constant": 3.15, "static_dielectric_constant": 10.5, "mean_born_charges_e": {"Al": 2.9, "Hf": 4.57, "O": -2.03, "Si": 3.39}}, "run_times": ["r²SCAN+rVV10 relaxation, perturbation theory with a field and Allen–Feldman sums in our DFT code (102 atoms): 811 s on 16 vCPUs (AMD EPYC)."]}